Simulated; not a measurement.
{"formula": "Ca3PtAl3", "space_group": "C2/m", "property": "optical response and colour of a metal", "method": {"name": "r²SCAN", "program": "dft", "known_error": "In our tests on 21 metals, its reflectance near 633 nm missed the measured one by 4 percentage points in the median, but by 19 to 28 in copper, TiN and AuAl₂, and in an earlier test by 38 in VN."}, "notes": ["The spectrum is that of independent particles, without local fields or spin–orbit coupling. The free electrons' damping isn't calculated, but taken as 0.1 eV. The transitions between bands are smeared by 0.1 eV, and their lifetimes, which would smooth peaks and dips, are left out.", "A reflectance is a flat surface's at normal incidence, and the colour is that of its mirror reflection in daylight. They and ε are means over polarisations. The film is free-standing and has that mean ε, and the sunlight is AM1.5G. The sphere is far smaller than the wavelength, and a value for a range is a mean over photon energy.", "The lowest plasmon is taken as the first energy at which ε₁ rises through zero with an ε₂ under 2, or under 5 if that zero is sharp. The strongest peak of energy loss can lie far higher. Over 8 eV ε₁ often grazes zero, so the plasmon can be many eV wide, and another zero could have counted. Its energy hasn't been tested against measurement."], "structure": {"cell": {"a": 11.484, "b": 4.139, "c": 15.406, "beta": 108.44}, "sites": [["Ca", "4i", 0.0094, 0, 0.3865], ["Ca", "4i", 0.1162, 0, 0.9213], ["Ca", "4i", 0.2489, 0, 0.2369], ["Pt", "4i", 0.2743, 0, 0.6187], ["Al", "4i", 0.3147, 0, 0.4637], ["Al", "4i", 0.4023, 0, 0.9223], ["Al", "4i", 0.46, 0, 0.7637]], "relaxed_in": "r²SCAN", "starting_structure": "a calculated one from the Alexandria database"}, "values": {"unscreened_plasma_energy_of_free_electrons_eV": 3.56, "least_unscreened_plasma_energy_over_polarisations_eV": 2.19, "polarisation_of_plasmon_and_onset": "in the direction in which the crystal conducts best", "lowest_plasmon_eV": 11.97, "interband_onset_eV": null, "reflectance_percent": {"450 nm": 56, "550 nm": 61, "633 nm": 63, "650 nm": 65}, "permittivity_at_633_nm": {"ε1": -8.2, "ε2": 13}, "interband_ε2": {"0.5 eV": 57, "0.75 eV": 37, "1 eV": 28, "1.25 eV": 21, "1.5 eV": 23, "2 eV": 12, "3 eV": 5.8, "5 eV": 4.7}, "plasmonic_quality_−ε1/ε2_at_633_nm": 0.64, "colour_CIELAB": {"L*": 82, "a*": 0, "b*": 5, "C*": 5}, "sunlight_absorbed_by_an_opaque_piece_percent": 36, "daylight_through_a_10_nm_film_percent": 36, "width_of_hyperbolic_range_eV": 0.0, "absorption_of_a_small_sphere_in_water_um2_per_um3": {"400 to 700 nm": 30, "700 to 1350 nm": 5.0}, "mean_interband_ε2_from_800_to_2500_nm": 31}, "ground_state": {"method": "r²SCAN", "program": "dft", "energy_above_hull_meV_per_atom": 65, "magnetic_order": "none"}, "notes_on_the_results": {"notes": ["The free electrons' plasma energy is 3.56 eV (5.2 along b, 2.5 at 50° from c and 2.2 at 31° from a). The plasmon is given for light polarised in the direction in which the crystal conducts best. That polarisation's ε₁ first rises through zero at 4.49 eV, but with an ε₂ of 3.7 that is too damped to count as a plasmon. With such a loss a zero counts only if its width is under a fifth of its energy, and this one's width is 2.49 eV. The lowest zero that is sharp, or has little loss, is the plasmon at 11.97 eV.", "For light polarised in the direction in which the crystal conducts best, the ε₂ of the transitions between bands is already over 1 at 0.3 eV, the lowest energy that is looked at, so no onset is given. A clear window, in which it stays under 1 just above the plasmon, is looked for only where the plasmon lies under 5 eV.", "At 633 nm, by axis, ε is −12 + 15i nearly perpendicular to the ab plane, −9.1 + 8.2i along b and −3.2 + 15i at 7° from a. Depending on the polarisation, the reflectance runs from 53 to 69%, a contrast of 15 points by the unrounded values.", "Between 0.5 and 5 eV, a small sphere of it in water absorbs with its most prominent peak at 3.24 eV, where its cross-section for each volume is 70 μm² per μm³ and ε is −2.7 + 3.7i for the polarisation that absorbs most. By 5 eV that cross-section has risen further, to 84. The sphere's plasmon needs ε₁ near −3.5 and a small ε₂.", "From 3.62 eV to 4.76 eV, ε₁ is negative for one polarisation and positive for another, and that is the widest of several such stretches. But to count as hyperbolic it has to be larger in size than ε₂ in both, and no such range is 0.05 eV wide. Within that stretch it comes nearest at 4.01 eV, where ε is −2.1 + 6.6i nearly perpendicular to the ab plane and 1.6 + 5.3i at 3° from a."]}, "run_times": {"this_property": ["r²SCAN single point with independent-particle optics (14 atoms, 225 k-points, 196 bands, k·p interpolation between the k-points): 85 s on 16 vCPUs (AMD EPYC)."]}}